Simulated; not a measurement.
{"material": "amorphous SiO₂/largely crystalline HfO₂ with an oxide layer of 50% Ba and 50% V", "family": "dipole layers between amorphous silica and largely crystalline hafnia", "design": {"dopant": "Ba", "codopant": "V", "share": 50}, "added_cations_1e14_per_cm2": {"Ba": 3.63, "V": 3.63}, "method": "Learned potentials made this structure. NEP89 quenched the two films, and PET-MAD relaxed them, and then, with every mass set to 25 u, melted the middle of the stack at 5000 K, held it at 3200 K for 4.5 ps, cooled it to 1400 K in 9 ps and then to 100 K, and relaxed it. r²SCAN at 500 eV (PAW, Γ point, dipole correction) then relaxed it for up to 12 steps, towards 0.12 eV/Å. Atoms tagged 0 stayed where the potentials put them, and those tagged 2 moved as one body. The undoped stacks' and crystalline oxides' values were calculated beforehand in the DFT code, with the same PAW files. A threshold shift is the vacuum step of a blank, which is the same stack with a layer of HfO₂, less this stack's.", "check_against_measurements": "This method missed its check: for six elements, differences between mean shifts were 0.32 V off, where 0.25 was allowed and predicting no change gives 0.44. That supports a large change's direction, and not its size. The other quantities are unchecked. No measured shift was compared for Ba. No measured shift was compared for V.", "limits": "There is no silicon channel, gate metal or fixed charge, and the layer was put at the interface by hand. The potentials have no explicit long-range electrostatics. PET-MAD's energies favour large dipoles more than r²SCAN's do, so it probably exaggerates differences between layers. The slab's free faces can set its gap. The melt's height is fixed by an assumed volume for each oxide, which the added thickness mostly repeats.", "note": "This is one small glass. Its step scatters from glass to glass by 0.6 to 1.2 V, depending on the layer, so only the mean of many is a prediction. A state's shares are as the DFT code divides it among the atoms, and another division would give other shares.", "zero_of_the_shifts": "The blank only adds HfO₂ to HfO₂, which should shift nothing, yet its vacuum step lies 0.26 ± 0.05 V from that of the stack with no layer, for an unknown cause. So the zero of these shifts is unsure by about that much, and those from the blank were mostly more negative than the measured ones.", "threshold_shift_of_all_cells_V": {"mean": -0.621, "standard_error": 0.083, "cells": 127, "mean_from_the_stack_with_no_layer": -0.362}, "r2SCAN": {"vacuum_step_hafnia_less_silica_eV": -0.867, "slab_gap_eV": 2.312, "highest_filled_state_shares": {"Si": 0.0, "O": 0.95, "Hf": 0.04, "V": 0.0, "Ba": 0.0}, "lowest_empty_state_shares": {"Si": 0.0, "O": 0.25, "Hf": 0.02, "V": 0.72, "Ba": 0.01}, "threshold_shift_V": -1.154, "largest_force_left_eV_per_angstrom": 0.079, "dopants": {"Ba": {"effective_coordination_number": 5.57, "oxygen_bond_angstrom": 2.694, "share_of_its_oxygens_on_Si": 0.32, "share_of_its_oxygens_on_Hf": 0.41}, "V": {"effective_coordination_number": 3.77, "oxygen_bond_angstrom": 1.721, "share_of_its_oxygens_on_Si": 0.0, "share_of_its_oxygens_on_Hf": 0.6}}, "Si_O_Si_bridges": 46, "oxygens_on_one_Si": 4, "O_O_bonds": 0}, "structure_from_the_learned_potentials": {"cell_angstrom": [10.5, 10.5, 30.0], "elements": "Si O O Si O O Si O O O O O O O O O O O Si Si O Si O O O O Si Si O O Si O O Si Si O Si O Si Si O O O O Si Si O O O O O O O Si Si O O O Si Si Si O O Si O O O Si O O O Si O Hf Hf O Hf O O O Hf O O Hf O O O O O O Hf Hf Hf O O O O Hf O Hf Hf O O Hf Hf O O Hf O Hf Hf O Hf O Hf O Hf O O O O O Hf O O Hf O O O Hf O O O O O O O O O O O Hf O Hf O O O O O V O Ba O Ba V O V O O O Ba O O O V Ba", "tags": "1101100101110010011011110110010001000101000001111001001000110110100010101112221221122122211212112222111212211222211211112211221211212112212211121111111111111111111111", "positions_angstrom": [[4.286, 9.807, 11.668], [3.414, 6.775, 9.9], [6.627, 9.704, 5.582], [9.499, 1.787, 12.277], [7.379, 6.22, 12.587], [6.718, 4.893, 7.775], [4.509, 2.993, 8.489], [5.895, 2.908, 9.338], [7.6, 8.615, 7.873], [0.389, 0.884, 12.531], [5.157, 5.878, 11.482], [9.133, 9.13, 10.008], [5.556, 5.339, 5.438], [1.045, 4.351, 6.099], [4.354, 9.885, 10.05], [8.348, 3.036, 8.439], [1.243, 9.675, 5.712], [7.321, 4.798, 10.383], [10.308, 6.39, 10.484], [0.204, 8.68, 6.489], [4.011, 8.262, 12.038], [7.199, 10.206, 13.051], [2.998, 0.278, 12.05], [0.851, 7.638, 10.283], [4.457, 6.346, 7.558], [8.122, 0.85, 12.278], [3.72, 6.715, 11.501], [7.862, 9.688, 6.658], [9.864, 2.401, 6.402], [0.378, 4.859, 10.374], [4.021, 10.445, 8.598], [7.293, 3.114, 5.99], [2.915, 6.08, 5.465], [0.548, 3.24, 10.062], [3.371, 5.82, 8.62], [4.822, 3.277, 6.909], [7.117, 3.914, 9.019], [9.73, 2.516, 10.792], [1.555, 5.878, 6.354], [6.687, 6.149, 11.1], [3.652, 4.265, 9.038], [3.831, 10.454, 5.478], [1.917, 5.953, 7.936], [3.85, 1.557, 8.688], [6.113, 4.17, 6.437], [1.602, 0.831, 11.412], [6.927, 7.486, 10.204], [9.736, 6.78, 11.976], [5.687, 10.29, 12.368], [1.891, 1.73, 6.331], [5.171, 9.845, 7.616], [1.742, 2.348, 10.792], [8.015, 0.734, 7.147], [0.844, 2.901, 6.835], [8.571, 7.281, 13.066], [9.223, 9.119, 5.98], [2.683, 10.059, 7.763], [0.941, 3.118, 8.449], [0.252, 9.034, 9.691], [8.179, 8.0, 9.279], [2.395, 0.167, 6.276], [2.634, 6.072, 12.42], [7.906, 8.766, 12.786], [8.362, 2.306, 6.968], [1.083, 10.291, 10.264], [4.749, 7.971, 5.559], [0.517, 7.113, 6.097], [4.431, 6.442, 5.944], [9.169, 6.661, 9.299], [0.293, 8.938, 8.096], [9.329, 2.775, 13.512], [5.069, 9.499, 6.017], [7.071, 0.045, 14.651], [6.548, 2.058, 20.443], [3.869, 0.459, 19.112], [3.719, 9.066, 22.742], [4.837, 7.317, 23.031], [6.202, 0.314, 24.504], [10.157, 9.144, 18.878], [3.718, 5.571, 22.743], [4.834, 0.316, 23.029], [7.673, 3.941, 20.55], [7.837, 2.073, 18.82], [7.5, 9.06, 24.132], [3.719, 2.068, 22.741], [10.424, 7.28, 20.993], [8.97, 5.563, 22.743], [6.246, 2.06, 22.545], [8.644, 0.31, 24.554], [0.571, 6.661, 16.7], [9.166, 3.683, 19.107], [2.252, 9.064, 24.136], [1.112, 5.614, 20.428], [3.395, 3.818, 24.555], [3.822, 7.693, 17.022], [5.112, 3.788, 20.894], [8.644, 3.808, 24.553], [4.834, 3.819, 23.029], [8.649, 7.312, 24.56], [7.497, 2.059, 24.13], [6.424, 9.084, 20.306], [5.051, 7.242, 20.912], [7.644, 0.235, 20.625], [2.249, 2.066, 24.131], [3.913, 7.211, 19.008], [0.953, 3.817, 24.505], [8.971, 9.06, 22.742], [0.9, 9.029, 20.412], [7.425, 7.32, 19.923], [10.088, 7.312, 23.034], [10.084, 3.811, 23.03], [1.0, 9.055, 22.552], [7.499, 5.561, 24.132], [10.329, 0.335, 20.894], [9.026, 0.321, 19.044], [3.401, 7.319, 24.562], [1.259, 2.015, 20.418], [5.06, 5.546, 18.985], [2.728, 9.408, 15.159], [5.098, 0.396, 20.854], [6.248, 9.058, 22.548], [6.207, 7.312, 24.505], [3.848, 3.762, 19.263], [7.539, 4.749, 18.086], [6.203, 3.815, 24.503], [2.249, 5.567, 24.135], [2.324, 0.151, 20.419], [0.996, 2.06, 22.547], [8.931, 0.468, 16.897], [6.971, 0.548, 16.617], [6.247, 5.562, 22.547], [10.312, 5.477, 18.911], [0.997, 5.56, 22.549], [10.339, 3.78, 20.849], [5.17, 2.102, 18.95], [3.395, 0.318, 24.554], [8.968, 2.059, 22.739], [4.92, 10.491, 16.851], [0.958, 7.311, 24.51], [0.953, 0.316, 24.504], [10.377, 1.998, 18.931], [6.481, 5.635, 20.456], [4.739, 9.035, 19.154], [10.085, 0.311, 23.03], [2.361, 3.893, 20.667], [4.35, 3.704, 14.313], [4.576, 3.904, 17.109], [6.863, 2.604, 16.225], [2.122, 4.76, 15.851], [1.002, 5.184, 17.255], [9.16, 7.175, 14.522], [0.244, 1.736, 15.596], [2.503, 9.947, 17.822], [8.668, 7.398, 17.431], [3.53, 9.375, 16.592], [2.398, 5.308, 18.538], [3.472, 3.585, 15.683], [10.304, 3.966, 17.025], [6.585, 5.192, 15.689], [2.812, 2.096, 15.784], [1.421, 7.196, 14.191], [7.229, 9.754, 18.321], [2.248, 7.436, 20.05], [2.651, 2.148, 18.868], [6.411, 4.137, 16.899], [6.86, 3.649, 13.497]]}, "structure_after_r2SCAN": {"cell_angstrom": [10.5, 10.5, 30.0], "elements": "Si O O Si O O Si O O O O O O O O O O O Si Si O Si O O O O Si Si O O Si O O Si Si O Si O Si Si O O O O Si Si O O O O O O O Si Si O O O Si Si Si O O Si O O O Si O O O Si O Hf Hf O Hf O O O Hf O O Hf O O O O O O Hf Hf Hf O O O O Hf O Hf Hf O O Hf Hf O O Hf O Hf Hf O Hf O Hf O Hf O O O O O Hf O O Hf O O O Hf O O O O O O O O O O O Hf O Hf O O O O O V O Ba O Ba V O V O O O Ba O O O V Ba", "tags": "1101100101110010011011110110010001000101000001111001001000110110100010101112221221122122211212112222111212211222211211112211221211212112212211121111111111111111111111", "positions_angstrom": [[4.232, 9.75, 11.633], [3.418, 6.816, 9.855], [6.627, 9.704, 5.582], [9.465, 1.745, 12.144], [7.335, 6.231, 12.554], [6.718, 4.893, 7.775], [4.509, 2.993, 8.489], [5.892, 2.916, 9.342], [7.6, 8.615, 7.873], [0.349, 0.841, 12.447], [5.158, 5.842, 11.386], [9.141, 9.112, 10.003], [5.556, 5.339, 5.438], [1.045, 4.351, 6.099], [4.281, 9.813, 10.019], [8.348, 3.036, 8.439], [1.243, 9.675, 5.712], [7.358, 4.791, 10.373], [10.306, 6.381, 10.418], [0.204, 8.68, 6.489], [3.974, 8.202, 12.018], [7.168, 10.235, 12.878], [2.973, 0.249, 12.013], [0.855, 7.636, 10.276], [4.457, 6.346, 7.558], [8.101, 0.819, 12.037], [3.726, 6.666, 11.442], [7.862, 9.688, 6.658], [9.864, 2.401, 6.402], [0.376, 4.856, 10.34], [4.021, 10.445, 8.598], [7.293, 3.114, 5.99], [2.915, 6.08, 5.465], [0.566, 3.242, 10.046], [3.371, 5.82, 8.62], [4.822, 3.277, 6.909], [7.117, 3.914, 9.019], [9.739, 2.496, 10.694], [1.555, 5.878, 6.354], [6.687, 6.138, 11.06], [3.652, 4.265, 9.038], [3.831, 10.454, 5.478], [1.917, 5.953, 7.936], [3.85, 1.557, 8.688], [6.113, 4.17, 6.437], [1.599, 0.828, 11.373], [6.946, 7.466, 10.166], [9.68, 6.764, 11.884], [5.658, 10.248, 12.222], [1.891, 1.73, 6.331], [5.171, 9.845, 7.616], [1.751, 2.359, 10.798], [8.015, 0.734, 7.147], [0.844, 2.901, 6.835], [8.526, 7.303, 12.961], [9.223, 9.119, 5.98], [2.683, 10.059, 7.763], [0.941, 3.118, 8.449], [0.257, 9.033, 9.684], [8.195, 7.992, 9.256], [2.395, 0.167, 6.276], [2.643, 5.926, 12.28], [7.883, 8.784, 12.691], [8.362, 2.306, 6.968], [1.091, 10.301, 10.209], [4.749, 7.971, 5.559], [0.517, 7.113, 6.097], [4.431, 6.442, 5.944], [9.19, 6.659, 9.218], [0.293, 8.938, 8.096], [9.275, 2.712, 13.383], [5.069, 9.499, 6.017], [7.008, 0.214, 14.41], [6.522, 1.747, 19.9], [3.868, 0.127, 18.538], [3.703, 8.731, 22.168], [4.821, 6.982, 22.457], [6.186, -0.02, 23.929], [10.152, 8.846, 18.336], [3.702, 5.236, 22.169], [4.818, -0.019, 22.454], [7.669, 3.54, 20.067], [7.772, 1.743, 18.208], [7.484, 8.725, 23.558], [3.703, 1.734, 22.167], [10.432, 6.958, 20.422], [8.954, 5.228, 22.169], [6.23, 1.726, 21.971], [8.628, -0.025, 23.98], [0.535, 6.388, 16.294], [9.142, 3.394, 18.573], [2.236, 8.73, 23.562], [1.109, 5.3, 19.882], [3.379, 3.483, 23.981], [3.847, 7.376, 16.448], [5.088, 3.488, 20.289], [8.628, 3.474, 23.978], [4.818, 3.484, 22.455], [8.633, 6.977, 23.986], [7.481, 1.725, 23.555], [6.413, 8.8, 19.77], [4.983, 6.782, 20.292], [7.646, -0.027, 20.156], [2.233, 1.732, 23.557], [3.915, 6.858, 18.432], [0.937, 3.482, 23.931], [8.955, 8.725, 22.168], [0.918, 8.695, 19.85], [7.402, 7.036, 19.476], [10.072, 6.977, 22.46], [10.068, 3.477, 22.455], [0.984, 8.72, 21.978], [7.483, 5.226, 23.558], [10.33, 0.014, 20.336], [9.035, 0.002, 18.575], [3.385, 6.984, 23.988], [1.238, 1.683, 19.861], [5.126, 5.161, 18.254], [2.88, 9.183, 14.609], [5.076, 0.083, 20.278], [6.232, 8.723, 21.974], [6.191, 6.977, 23.931], [3.78, 3.412, 18.681], [7.51, 4.617, 17.788], [6.187, 3.48, 23.929], [2.233, 5.232, 23.561], [2.307, -0.185, 19.84], [0.98, 1.725, 21.973], [8.859, 0.177, 16.457], [6.926, 0.576, 16.418], [6.231, 5.227, 21.973], [10.276, 5.163, 18.424], [0.981, 5.226, 21.975], [10.33, 3.441, 20.288], [5.174, 1.776, 18.346], [3.379, -0.017, 23.979], [8.953, 1.724, 22.165], [4.919, 10.249, 16.447], [0.942, 6.976, 23.936], [0.937, -0.018, 23.93], [10.342, 1.686, 18.374], [6.505, 5.278, 19.857], [4.696, 8.68, 18.634], [10.069, -0.024, 22.456], [2.342, 3.542, 20.111], [4.282, 3.545, 13.754], [4.369, 3.604, 16.557], [6.746, 2.688, 15.919], [1.932, 4.373, 15.349], [0.905, 4.871, 16.757], [9.139, 7.187, 14.397], [0.247, 1.472, 15.329], [2.488, 9.609, 17.246], [8.585, 7.167, 16.968], [3.602, 9.084, 16.07], [2.349, 4.97, 17.991], [3.377, 3.299, 15.089], [10.115, 3.712, 16.547], [6.4, 5.257, 15.462], [2.823, 1.764, 15.1], [1.374, 7.076, 13.944], [7.174, 9.509, 17.917], [2.236, 7.117, 19.436], [2.62, 1.8, 18.293], [6.209, 4.17, 16.638], [6.834, 3.551, 13.333]]}, "run_times": ["melt and quench of 2 cells with the learned potential PET-MAD, 64 runs (166 atoms): 2,913 to 5,235 s each on 4 vCPUs (AMD EPYC, Intel Xeon).", "r²SCAN relaxation, 128 runs (166 atoms): 122 to 1,188 s each on 16 vCPUs (AMD EPYC, Intel Xeon).", "HSE06 single point, 4 runs (166 atoms): 581 to 1,053 s each on 16 vCPUs (AMD EPYC)."]}